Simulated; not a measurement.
{"formula": "Ag3(PF6)F2", "space_group": "C222", "property": "Seebeck coefficient against doping and temperature", "of": {"carriers": "holes"}, "method": {"name": "Boltzmann equation at a constant relaxation time, on r²SCAN's bands with spin–orbit coupling and without rVV10", "program": "The DFT code and BoltzTraP2 26.3.1", "known_error": "In our only tests with gaps over 1 eV in r²SCAN, on three oxides and TiCoSb, whose gaps reach 2.2 eV, it fell short of all 14 measured coefficients, typically by a third. Our checks add no k-points between the lines that a note describes, so a value can occasionally be off by several times what they show, above all where many bands cross near an edge, as in a supercell."}, "notes": ["Each mass is that of one parabolic band with as many holes and the same conductivity or Seebeck coefficient.", "The values without an axis are for grains of all orientations side by side.", "While one sign of carrier conducts, the coefficient depends on how the relaxation time changes with energy, and not on its length. The second set of values has scattering in proportion to the density of states, which in doped crystals missed measurements by more, nearly always falling short, and sometimes had the wrong sign.", "Doping only moves the Fermi level in the static crystal's bands, which is crude at 10²¹ per cm³. Phonon drag and polarons are left out, and whether the crystal can be so doped or so heated isn't calculated.", "The remaining notes are on the crystal's structure and ground state.", "r²SCAN+rVV10 puts Cu's and Ag's filled d levels too high, so such a compound's gap is typically 1 to 2 eV too narrow, and can close."], "caution": "Some of these results are doubtful; see the notes after them.", "values": {"net_doping_per_cm3": [1e+18, 1e+19, 1e+20, 1e+21], "seebeck_coefficient_microvolt_per_K": {"300 K": [777, 578, 381, 186], "600 K": [816, 617, 419, 217], "900 K": [828, 632, 433, 231]}, "seebeck_coefficient_with_scattering_by_density_of_states_microvolt_per_K": {"300 K": [747, 549, 352, 174], "600 K": [827, 629, 431, 235], "900 K": [813, 648, 450, 250]}, "seebeck_coefficient_by_axis_microvolt_per_K": {"a": {"300 K": [796, 598, 400, 200], "600 K": [820, 621, 422, 219], "900 K": [831, 633, 434, 232]}, "b": {"300 K": [822, 624, 426, 233], "600 K": [855, 657, 458, 256], "900 K": [851, 656, 457, 254]}, "c": {"300 K": [706, 508, 309, 106], "600 K": [746, 547, 348, 142], "900 K": [766, 570, 371, 167]}}, "conductivity_over_relaxation_time_1e18_per_ohm_m_s": {"300 K": [0.0026, 0.026, 0.26, 2.4], "600 K": [0.0019, 0.019, 0.19, 1.8], "900 K": [0.0015, 0.015, 0.15, 1.5]}, "conductivity_over_relaxation_time_by_axis_1e18_per_ohm_m_s": {"a": {"300 K": [0.0048, 0.048, 0.48, 4.8], "600 K": [0.0039, 0.039, 0.39, 3.8], "900 K": [0.0032, 0.032, 0.32, 3.0]}, "b": {"300 K": [0.00096, 0.0096, 0.096, 0.99], "600 K": [0.001, 0.01, 0.1, 1.1], "900 K": [0.00097, 0.0097, 0.097, 0.96]}, "c": {"300 K": [0.0019, 0.019, 0.19, 1.4], "600 K": [0.00082, 0.0081, 0.08, 0.65], "900 K": [0.00048, 0.0048, 0.047, 0.4]}}, "undoped_seebeck_coefficient_microvolt_per_K": {"900 K": -952}, "undoped_seebeck_coefficient_with_scattering_by_density_of_states_microvolt_per_K": {"900 K": -1004}, "undoped_seebeck_coefficient_by_axis_microvolt_per_K": {"a": {"900 K": -861}, "b": {"900 K": -1016}, "c": {"900 K": -967}}, "undoped_conductivity_over_relaxation_time_1e18_per_ohm_m_s": {"900 K": 0.00018}, "undoped_conductivity_over_relaxation_time_by_axis_1e18_per_ohm_m_s": {"a": {"900 K": 0.0002}, "b": {"900 K": 0.00025}, "c": {"900 K": 0.0001}}, "undoped_carriers_of_each_sign_per_cm3": {"900 K": 5400000000000000.0}, "fermi_level_below_the_valence_band_top_eV": {"300 K": [-0.18, -0.12, -0.06, 0.01], "600 K": [-0.4, -0.28, -0.16, -0.04], "900 K": [-0.64, -0.46, -0.28, -0.09]}, "conductivity_mass_in_electron_masses": {"300 K": [11, 11, 11, 12], "600 K": [15, 15, 15, 15], "900 K": [18, 18, 18, 19]}, "seebeck_mass_in_electron_masses": {"300 K": [9.0, 9.0, 8.9, 8.5], "600 K": [6.1, 6.1, 6.0, 5.6], "900 K": [4.5, 4.5, 4.5, 4.2]}, "highest_power_factor_over_relaxation_time_1e10_W_per_m_K2_s": {"300 K": 8.3, "600 K": 8.7, "900 K": 7.8}, "doping_at_that_power_factor_per_cm3": {"300 K": 1e+21, "600 K": 1e+21, "900 K": 1e+21}, "seebeck_coefficient_at_that_power_factor_microvolt_per_K": {"300 K": 186, "600 K": 217, "900 K": 231}, "gap_of_these_bands_eV": 1.8}, "structure": {"cell": {"a": 5.476, "b": 7.433, "c": 8.818}, "sites": [["Ag", "2a", 0, 0, 0], ["Ag", "4k", 0.25, 0.25, 0.7929], ["P", "2d", 0, 0, 0.5], ["F", "4g", 0, 0.2865, 0], ["F", "4h", 0, 0.2149, 0.5], ["F", "8l", 0.2099, -0.0032, 0.6307]], "relaxed_in": "r²SCAN+rVV10", "starting_structure": "a calculated one from the Alexandria database"}, "ground_state": {"method": "r²SCAN+rVV10", "program": "dft", "energy_above_hull_meV_per_atom": 115, "magnetic_order": "none"}, "notes_on_the_results": {"notes": ["The holes are so heavy that they may hop rather than move in bands, which the calculation assumes.", "The bands have a gap of 1.80 eV, against a gap of 1.85 eV without spin–orbit coupling.", "Within 0.3 eV of their top, the valence bands have maxima at Γ (one valley) and at a point near k = (0.17, 0.45, 0.5) (2 valleys, in one spin–orbit branch, 0.28 eV lower). Here k is in the reciprocal axes of the conventional cell. Valleys with a barrier of under 15 meV between them count as one. Where the coupling parts the spins, a valley that is named for a point may lie beside it. Where two bands cross, the interpolation can make the crossing look like a valley.", "The sums count the calculated bands' states within 1.2 eV of the band edges, with BoltzTraP2's limit on the Fermi function's argument (fd._FD_XMAX) set to 60. For the second set, our script finds the mean squared velocity at each energy in bins of 0.005 meV, on up to eight randomly shifted k-meshes.", "BoltzTraP2 interpolated the bands from 287 k-points that symmetry leaves distinct, and misses further points near the edges by about 1 meV. The crystal's lattice planes lie up to 8.8 Å apart, so each k-point near a band edge was put on a line of 16 across the zone, at right angles to those planes. As a check, the sums were repeated with lines of half as many, and with a Fourier series that is smoother from one line to the next, each time with other random shifts. That changes the given tables of Seebeck coefficients and conductivities by 1% or less, with a coefficient's size taken as at least 86 μV/K and at most 500.", "At 900 K and light doping, the undoped crystal's own electrons and holes shrink the second set's values. Those values then hang on the gap.", "The undoped values hang on the gap, and the coefficient above all on the assumption that electrons and holes have the same relaxation time. At 900 K they hold only for a perfect crystal, since a real one's defects can outnumber so few carriers. At 300 and 600 K so few carriers cross the gap that they aren't given.", "The highest power factor is sought among the dopings of 10¹⁷ to 10²¹ per cm³ that give the coefficient the carriers' own sign, and leave the Fermi level within 0.5 eV of the gap. At 300, 600 and 900 K it is still rising at one of those limits.", "The remaining notes are on the crystal's structure and ground state.", "The crystal's relaxation moved far from the starting structure.", "The crystal's strongest bonds, judged by their lengths, formed layers before its relaxation, and now form a three-dimensional network."]}, "run_times": {"this_property": ["r²SCAN single point, 2 runs (12 atoms): 12 s (48 k-points) and 30 s (256 k-points) on 4 vCPUs (AMD EPYC).", "r²SCAN single point with band energies, 2 runs (12 atoms, 48 k-points): 13 s (bands at 18 k-points) and 24 s (bands at 80 k-points) on 4 vCPUs (AMD EPYC).", "r²SCAN+SOC single point with band energies, 2 runs (12 atoms, 48 k-points): 10 s (bands at 55 k-points) and 27 s (bands at 57 k-points) on 16 vCPUs.", "r²SCAN+SOC single point with band energies (12 atoms, 48 k-points, bands at 4 k-points): 39 s on 4 vCPUs (Intel Xeon).", "r²SCAN+SOC single point with band energies (12 atoms, 48 k-points, bands at 205 k-points): 89 s on 16 vCPUs (Intel Xeon).", "BoltzTraP2, band interpolation and Boltzmann transport, 3 runs (12 atoms, 16 bands): from 15 s (166 irreducible k-points) to 21 s (287 irreducible k-points) on 4 vCPUs (AMD EPYC), summing to 54 s.", "BoltzTraP2, band interpolation and search for valleys (12 atoms, 16 bands, 88 irreducible k-points): 2 s on 4 vCPUs (AMD EPYC).", "Together these used 45 vCPU-minutes."]}}